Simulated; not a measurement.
{"fragment": "MoCp(CO)2(NO)", "formula": "MoC7H5NO3", "covered_by": "NH*, 8 in the cell, or 4.6 a nm²", "abbreviations": {"Cp": "cyclopentadienyl, C5H5"}, "face": "Mo(110)", "about": "Part of a network of reactions for the thermal atomic layer deposition of Mo on itself. The slab was cut from the crystal at rev-vdW-DF2's lattice (a = 3.149 Å), and is 6.7 Å thick, with its lowest 50% of atoms held. In rev-vdW-DF2's tests of this slab with Cl, CO and an adatom, a finer k-mesh than the energies' moved an energy of adsorption by up to 0.03 eV (1.5%), a wider cell (where the site was the same) by 0.02 eV (0.8%), and more held layers by 0.02 eV (0.9%), where the percentages are of those energies' mean size. ", "method": "Plane-wave PAW DFT in our DFT code. rev-vdW-DF2 made the structures and vibrations, from starts that learned potentials proposed, and r²SCAN+rVV10, optB88-vdW and RPBE are single points on those structures. optB88-vdW is close kin to rev-vdW-DF2, so their agreement shows little. RPBE has no dispersion, so it binds large fragments too weakly, to the slab and to each other. A star marks what is adsorbed. Energies are electronic, with no zero-point energy unless they say so. PET-MAD ran with D3 dispersion. The slab is Mo100, with its lowest 50 atoms held, in a cell of 1.75 nm² by 27.5 Å, with a dipole correction. Its k-mesh is 2×2 shifted for structures and 3×3 for energies, which are extrapolated from a Gaussian smearing of 0.2 eV. Each energy had a search for lower electronic states. rev-vdW-DF2's also tested for a magnet, and the other methods have spin only where it found one. In a bond or a structure the slab's atoms are marked (s) and the layer's (l), and z is from the slab's highest atom under the layer alone. Atoms count as bonded within 1.22 times the sum of their covalent radii plus 0.1 Å, and hollows of different stacking aren't told apart. Wavenumbers are with the slab held still, so by the reduced mass the stretch of a bond to one of its atoms is too low, by up to about half where that atom is much the lighter. The layer is held still too, so the stretch of a heavy atom's bond to one of its light atoms can be several times too low. The layer's copies are spectators, and whatever the equation names is added to them. Every structure has that same count, which stay whole on the slab but are arranged anew, and its energy is taken against the layer alone, as its own search arranged it, which needn't be the lowest way. What is added can squeeze the spectators into the rest of a small cell, which can cost more than on a wide face at this coverage. Only a metal atom that is added, bare or in a complex, may bond to spectators, and not if one of its ligands is their like. Any other bond to one counts as another species, and so as another step. Whether such a layer would form, or last at a process's temperature, isn't tested here.", "the_layer_alone_in_rev-vdW-DF2": {"copies_by_their_bonds": {"N to 3 Mo": 6, "N to 4 Mo": 2}}, "known_errors": ["Against 9 binding energies of H, O and small molecules on Ru, Rh and Ir, derived from measurements, the mean absolute error was 0.33 eV (29% of the mean size) in rev-vdW-DF2, 0.49 (43%) in r²SCAN+rVV10, 0.33 (29%) in optB88-vdW and 0.29 (25%) in RPBE. In rev-vdW-DF2, all of them were too strong. RPBE's error is mostly that of NH₃ and two alkanes, which it binds too weakly or not at all. In rev-vdW-DF2, 7 differences between them of over 0.2 eV (0.61 on average) were 25% off, and 100% had the right sign. So rev-vdW-DF2 missed our pass mark (0.2 eV and 25%, with differences under 50% off and 85% right in sign). Trends between faces are barely tested. No measured case had a halogen, a precursor or a large ligand, or was on Mo or a compound.", "In all 26 whole reactions that were checked against tabulated enthalpies (of metal halides, carbonyls and RuO₄), all four methods put the way from the gaseous precursor to the film too far uphill, by a mean 1.6 to 1.9 eV a molecule (47% to 57% of the mean size). Their spread doesn't show this error, and how it's shared among the steps is unknown.", "That check is of clean faces. Among spectators only two values were checked, water's binding among O on Ru and CO's barrier to burning among O on Rh (with 0.44 of a layer, against the measured 0.5), and the mean absolute error was 0.18 eV (20% of the mean size) in rev-vdW-DF2, 0.33 (37%) in r²SCAN+rVV10, 0.18 (21%) in optB88-vdW and 0.27 (30%) in RPBE. These are too few for a pass.", "A lower arrangement may exist. A fragment that is no step's reactant has seldom had such a start.", "Of 161 random states and tops on covered faces, a search twice as long from another seed found one lower by over 0.1 eV for 29 (18%), by 1.12 eV at most, and only a higher one for 25. It found one for 1 of the 2 that had none.", "In 14 random cases with no spin in the narrower cells, VASP's r²SCAN+rVV10 gave the saddles' heights over their two ends within 0.008 eV of this program's on average (1.0% of their mean size), and 0.04 eV at worst."], "search": "The learned potential PET-MAD relaxed 56 starts, and then 32 changes to the lowest. The starts brought the free molecule down onto the layer or into a hole in it, or took its poses from the clean face, so a lower form may lie behind a barrier. Some were set aside, as it broke up (4 starts). Another learned potential relaxed the lowest again. DFT relaxed 6 of the proposed structures. The given state is from one that was taken from the path of a step.", "reaction": "MoCp(CO)2(NO)(g) → MoCp(CO)2(NO)*", "its_energy_eV": {"covered": {"rev-vdW-DF2": -5.38, "r²SCAN+rVV10": -6.02, "optB88-vdW": -5.2, "RPBE": -2.57, "range": "3.45 eV, 72% of their mean size (0.82 eV without RPBE)", "signs": "agree"}, "clean": {"rev-vdW-DF2": -6.14, "r²SCAN+rVV10": -6.77, "optB88-vdW": -5.96, "RPBE": -3.51}}, "rise_from_the_clean_face_eV": {"rev-vdW-DF2": 0.76, "r²SCAN+rVV10": 0.76, "optB88-vdW": 0.75, "RPBE": 0.93, "range": "0.18 eV, 23% of their mean size (0.01 eV without RPBE)", "signs": "agree"}, "entrance": "PET-MAD pressed the molecule through the layer onto the slab and lifted it off in several ways, and DFT relaxed only the highest point of the lowest one or two, with the height of its centre held and springs that keep its bonds from stretching far, which can raise it. A point whose layer then moved by over 0.8 Å is passed over, so the easiest way in may be lower. It lay 3.7 Å from the slab, and at -0.36 eV against the free molecule in rev-vdW-DF2. So no clear barrier over the gas was seen, but the potential may hide one further in. The layer moved by up to 0.3 Å in that relaxation, so a point further in may lie higher.", "in_rev-vdW-DF2": {"bonded": "Mo to 4 Mo; C to 3 Mo (×2); O to 2 Mo (×2); N to 3 Mo; O to 1 Mo", "bonded_on_the_clean_face": "Mo to 3 Mo; C to 3 Mo (×2); O to 2 Mo (×2); O to 1 Mo; N to 3 Mo", "bonds_to_the_slab_Å": {"Mo1–Mo(s)": [2.7, 2.91, 3.01, 3.4], "C12–Mo(s)": [2.15, 2.17, 2.31], "O13–Mo(s)": [2.15, 2.43], "C14–Mo(s)": [2.16, 2.29, 2.35], "O15–Mo(s)": [2.17, 2.36], "N16–Mo(s)": [2.04, 2.1, 2.48], "O17–Mo(s)": [2.06]}, "own_bonds_Å": {"Mo1–C2": 2.37, "Mo1–C4": 2.35, "C2–C4": 1.43, "Mo1–C6": 2.32, "C4–C6": 1.42, "Mo1–C8": 2.32, "C6–C8": 1.43, "Mo1–C10": 2.35, "C2–C10": 1.43, "C8–C10": 1.42, "Mo1–C12": 2.12, "C12–O13": 1.38, "Mo1–C14": 2.02, "C14–O15": 1.34, "Mo1–N16": 2.16, "N16–O17": 1.4}, "bader_charge_e": -2.98, "bader_charges_e": {"Mo1": 1.27, "C2": -0.14, "C4": -0.1, "C6": -0.12, "C8": -0.12, "C10": -0.11, "C12": -0.31, "O13": -1.06, "C14": -0.18, "O15": -1.1, "N16": -0.72, "O17": -0.66}, "work_function_eV": {"the_layer_alone": 3.69, "with_it": 3.51}, "wavenumbers_cm-1": "47 57 81 125 146 154 184 202 207 277 288 321 329 344 352 374 387 415 441 485 503 515 550 590 591 602 783 802 819 824 827 847 896 897 967 997 1000 1048 1051 1108 1121 1246 1348 1350 1413 1415 3136 3140 3150 3152 3163", "to_the_nearest_spectators_Å": ["O17–N(l) 2.77", "N16–N(l) 2.89", "O13–N(l) 3.00"], "structure_Å": "Mo1 0.00 0.00 2.17; C2 -1.16 -0.35 4.20; H3 -2.23 -0.56 4.20; C4 -0.12 -1.32 4.11; H5 -0.24 -2.39 4.04; C6 1.13 -0.63 4.10; H7 2.11 -1.08 4.02; C8 0.86 0.78 4.18; H9 1.60 1.57 4.16; C10 -0.56 0.94 4.25; H11 -1.08 1.90 4.25; C12 -0.12 -1.95 1.34; O13 0.50 -3.12 1.72; C14 1.85 0.19 1.37; O15 3.15 0.20 1.71; N16 -0.90 1.82 1.43; O17 -0.77 3.09 2.03; Mo(s) -2.35 1.31 0.10; Mo(s) -1.55 -1.23 -0.09; Mo(s) 0.46 1.37 -0.11; Mo(s) 1.24 -1.20 -0.18; Mo(s) -0.56 -3.76 -0.03; Mo(s) 2.13 -3.79 0.06; Mo(s) 3.10 1.39 -0.11; Mo(s) 4.04 -1.19 0.03; Mo(s) -0.60 3.92 0.14; N(l) -0.22 5.68 1.22; N(l) -3.74 2.30 1.27; N(l) -2.02 -4.67 1.21"}, "doubts": ["Some of these results are doubtful; see the notes after them."], "notes_on_the_results": {"doubts": ["In rev-vdW-DF2 4 of 6 starts of MoCp(CO)2(NO)* didn't stay as they were. The lowest of those became MoCpN(CO)2* + O*, 3.67 eV below the given state, which may be short-lived.", "In rev-vdW-DF2 2 of 4 starts of MoCp(CO)2(NO)* on the clean face didn't stay as they were. The lowest of those became MoCpN(CO)2* + O*, 3.82 eV below the given state, which may be short-lived.", "On PET-MAD 39 of 112 starts of MoCp(CO)2(NO)* on the clean face broke up, so it may split as it lands. Its state is only the lowest that stayed whole."]}, "run_times": ["a search for a fragment's layers with the learned potential PET-MAD (158 atoms): 1,638 s on 16 vCPUs (AMD EPYC).", "anneals by molecular dynamics, and relaxations with a learned potential, and not DFT (116 atoms): 90 s on one shared H100.", "relaxations with a learned potential, and not DFT, 2 runs (116 to 133 atoms): 1 to 3 s each on one shared H100.", "rev-vdW-DF2 relaxation of a slab in our DFT code, 15 runs (116 to 133 atoms): 128 to 6,417 s each on 16 vCPUs (AMD EPYC, Intel Xeon).", "rev-vdW-DF2 single point on a slab in our DFT code, with a search for lower electronic states, 5 runs (116 atoms): 69 to 622 s each on 16 vCPUs (AMD EPYC, Intel Xeon).", "a search for a fragment's poses with the learned potential PET-MAD (117 atoms): 1,291 s on 16 vCPUs (AMD EPYC).", "a search for a fragment's poses among spectators with the learned potential PET-MAD (133 atoms): 2,308 s on 16 vCPUs (AMD EPYC).", "r²SCAN+rVV10 single point on a slab in our DFT code, with a search for lower electronic states, 6 runs (116 to 133 atoms): 311 to 910 s each on 16 vCPUs (AMD EPYC, Intel Xeon).", "optB88-vdW single point on a slab in our DFT code, with a search for lower electronic states, 6 runs (116 to 133 atoms): 120 to 282 s each on 16 vCPUs (AMD EPYC, Intel Xeon).", "RPBE single point on a slab in our DFT code, with a search for lower electronic states, 6 runs (116 to 133 atoms): 94 to 243 s each on 16 vCPUs (AMD EPYC, Intel Xeon).", "a run of our DFT code that needed more memory, 5 runs (116 to 133 atoms): 238 to 464 s each on 16 vCPUs (AMD EPYC, Intel Xeon).", "rev-vdW-DF2 single point on a slab in our DFT code, with a search for lower electronic states, 5 runs (116 to 133 atoms): 270 to 1,585 s each on 32 vCPUs (AMD EPYC, Intel Xeon).", "rev-vdW-DF2 force constants of an adsorbate by finite differences in our DFT code, 6 runs (133 atoms): 1,394 to 2,912 s each on 16 vCPUs (AMD EPYC, Intel Xeon).", "rev-vdW-DF2 relaxation with a molecule's height held in our DFT code, with the learned potential PET-MAD choosing the steps, 2 runs (133 atoms): 693 to 899 s each on 16 vCPUs (AMD EPYC)."]}